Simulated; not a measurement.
{"formula": "TiCo3Al2", "space_group": "Cmmm", "property": "magnetic ground state among collinear orders", "method": {"name": "r²SCAN", "program": "dft", "known_error": "On metals of V to Ni other than oxides and halides in our tests, it told rightly whether a magnet has a net moment or is an antiferromagnet in 82 of 96, made strong magnets' net moments 14% too large on average, and gave moments to 13 of 22 that have no magnetic order. Its competing phases and elements may have used any of our builds. Put on one zero, their energies agreed within 0.13 meV per atom in nine of ten, but about one magnetic run in fifty ended in another state."}, "notes": ["The moments are spins alone, and a site's is that within a sphere whose radius is about 0.4 of its atom's shortest bond.", "A label such as Co1 counts that element's sites, in the structure's order.", "r²SCAN puts the magnetic metals Cr, Fe and Co too low in energy beside many of their compounds, so one that has been made can seem unstable, most of all where that element is among its competing phases.", "Plain r²SCAN's moments in the antiferromagnetic metals that we tested were about right where the measured ones are large, but 1 to 2 μB too high where those are about 2 μB or less. Plain r²SCAN also gives moments, small or large, to many metals that have no magnetic order."], "caution": "Some of these results are doubtful; see the notes after them.", "values": {"magnetic_order": "antiferromagnetic", "kind_of_order_is_decided_in_this_method": true, "net_moment_μB_per_formula_unit": 0.0, "site_moments_μB": {"Co1": [0.9, -0.9], "Co2": [0.94, -0.94]}, "list_of_orders": [{"order": "the ground state's order (spins opposed in all of the Co1–Co1 pairs at 2.81 Å, half of the Co2–Co2 pairs at 2.87 Å and none of the Co1–Co2 pairs at 2.89 Å)", "energy_meV_per_magnetic_atom": -7.2}, {"order": "spins opposed in none of the Co1–Co1 pairs at 2.81 Å, 1/4 of the Co2–Co2 pairs at 2.87 Å and half of the Co1–Co2 pairs at 2.89 Å", "energy_meV_per_magnetic_atom": -0.5}, {"order": "parallel spins (0.3 μB on Ti and 0.7 μB on Co)", "energy_meV_per_magnetic_atom": 0}, {"order": "spins opposed in all of the Co1–Ti pairs at 2.47 Å, all of the Co1–Co1 pairs at 2.81 Å, 1/4 of the Co2–Co2 pairs at 2.87 Å and none of the Co1–Co2 pairs at 2.89 Å (0.2 μB on Ti)", "energy_meV_per_magnetic_atom": 10.0}]}, "structure": {"cell": {"a": 4.127, "b": 12.394, "c": 5.651}, "sites": [["Ti", "4i", 0, 0.1622, 0], ["Co", "4k", 0, 0, 0.2543], ["Co", "8n", 0, 0.3325, 0.2497], ["Al", "2b", 0.5, 0, 0], ["Al", "2c", 0.5, 0, 0.5], ["Al", "4j", 0, 0.1674, 0.5]], "relaxed_in": "r²SCAN", "starting_structure": "a calculated one from the Alexandria database"}, "ground_state": {"method": "r²SCAN", "program": "dft", "energy_above_hull_meV_per_atom": 45}, "notes_on_the_results": {"notes": ["By their coarse meshes of k-points, the list's energies can be several meV off.", "Spins are opposed in all of the Co1–Co1 pairs at 2.78 Å and in all of the Co2–Co2 pairs at 2.83 Å. The spins form alternating (001) layers, 2.8 Å apart.", "This is the lowest state found from 61 collinear starts. The list's distances and energies, per Co, are from rougher runs with fewer k-points, on the structure relaxed from parallel spins. With the two compared states relaxed and with the full k-points, this state lies 17.0 meV per Co below parallel spins. The list leaves out further states, from +30 up."]}}